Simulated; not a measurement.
{"formula": "Ag2ZnAlF7", "space_group": "Imma", "property": "band gap under pressure", "method": {"name": "r²SCAN, from cells of slightly less and more volume with the shape and atoms relaxed, at 0 K", "program": "dft", "known_error": "In our tests of r²SCAN on nine mostly stiff crystals without moments, the gap's dE/d ln V was on average 1.0 eV from the measured one and its dE/dP 7 meV per GPa, though a soft crystal's error per GPa can be many times that."}, "notes": ["The remaining notes are on the crystal's structure and ground state.", "r²SCAN puts Cu's and Ag's filled d levels too high, so such a compound's gap is typically 1 to 2 eV too narrow, and can close."], "caution": "Some of these results are doubtful; see the notes after them.", "structure": {"cell": {"a": 7.204, "b": 10.119, "c": 7.611}, "sites": [["Ag", "4a", 0, 0, 0], ["Ag", "4c", 0.25, 0.25, 0.25], ["Zn", "4d", 0.25, 0.25, 0.75], ["Al", "4b", 0, 0, 0.5], ["F", "4e", 0, 0.25, 0.8639], ["F", "8h", 0, 0.0868, 0.2893], ["F", "16j", 0.1801, 0.1105, 0.5718]], "relaxed_in": "r²SCAN", "starting_structure": "a calculated one from the Materials Cloud three-dimensional crystals database, as copied in the data set Massive Atomic Diversity"}, "values": {"gap_slope_with_pressure_meV_per_GPa": -19.8, "gap_slope_with_log_volume_eV": 1.72, "least_direct_gap_slope_with_log_volume_eV": 1.67, "hydrostatic_bulk_modulus_GPa": 87.0}, "ground_state": {"method": "r²SCAN", "program": "dft", "energy_above_hull_meV_per_atom": 1, "band_gap_eV": 2.26, "magnetic_order": "none"}, "notes_on_the_results": {"notes": ["With 2% less and more volume (steps of 0.02 in ln V), and the shape and atoms relaxed, the pressure changes by +1.83 and −1.65 GPa, which is a bulk modulus of 87.0 GPa. Each 1% of volume changes a by 0.28%, b by 0.27% and c by 0.44%.", "The r²SCAN gap changes by −32 meV when squeezed and by +37 meV when stretched, so dE/d ln V is 1.72 eV and dE/dP is −19.8 meV per GPa.", "The least direct gap changes by −31 meV when squeezed and by +35 meV when stretched, so its dE/d ln V is 1.67 eV and its dE/dP is −19.2 meV per GPa.", "Its elastic constants didn't settle whether the structure is mechanically stable, and these results are for it with its symmetry kept."]}, "run_times": {"this_property": ["r²SCAN relaxation in a fixed cell, 6 runs (22 atoms, 5×5×5 k-mesh): from 8 s (1 step) to 19 s (4 steps) on 16 vCPUs (AMD EPYC), summing to 89 s.", "r²SCAN single point with band energies, 3 runs (22 atoms, 45 k-points, bands at 19 k-points): 8 to 9 s each on 4 vCPUs (AMD EPYC), summing to 25 s.", "Together these used 25 vCPU-minutes."]}}